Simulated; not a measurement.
{"formula": "ZrTiAuIn", "space_group": "P4mm", "property": "orbital make-up of the electronic states", "method": {"name": "r²SCAN, with Löwdin's projections of the states", "program": "our DFT code", "known_error": "In our tests on 61 crystals, our DFT code and VASP agreed within 0.05 eV on a centre and 1 point on a share nine times in ten, but another choice of orbitals often changes a share by 10 to 60% of itself, and typically moves a centre by 0.1 eV, or by 0.3 for an early metal's d and 0.7 for a metal's p."}, "notes": ["Our DFT code projects the states on free atoms' orbitals, made orthogonal by Löwdin's method, and our own script averages over energy, so counts and shares are approximate.", "A shell's centre is the mean energy of the middle 80% of its filled states, over all its element's atoms, and its marks are the means around their 10% and 90% points. Its count includes its share of the bonds, so a formally empty shell has one too.", "Energies are from the Fermi level, and states are counted down to −12 eV, or −17 for Zr 4d, Ti 3d, In 5s and In 5p. A shell may have gaps between its marks, so its centre is a mean and needn't be a level. Weight in a distant band can pull a mark far out, and the centre too.", "Densities of states are of both spins, and are converged to about 5%, except beside narrow peaks and in dips. Those at the Fermi level are averaged over about 0.1 eV, so beside a steep edge they take in its tail.", "The rest of the states lies in shells that aren't named, such as most elements' outer s, or in no orbital, as between the atoms. Most metals' empty p shells aren't projected on, so their neighbours' counts and shares take in part of that weight.", "These states are calculated without spin–orbit coupling, which would split Au 5d and In 5p.", "The remaining notes are on the crystal's structure and ground state.", "r²SCAN can give a metal moments that are too large, or that the real one lacks, and can choose the wrong order."], "caution": "The crystal's structure or ground state is in some doubt; see the notes after the results.", "structure": {"cell": {"a": 3.051, "c": 8.322}, "sites": [["Zr", "1a", 0, 0, 0], ["Ti", "1a", 0, 0, 0.4694], ["Au", "1b", 0.5, 0.5, 0.2496], ["In", "1b", 0.5, 0.5, 0.7245]], "relaxed_in": "r²SCAN", "starting_structure": "a calculated one from the Alexandria database"}, "values": {"filled_shells": {"Zr 4d": {"electrons_per_atom": 3.2, "centre_eV": -1.74, "lower_mark_eV": -5.5, "upper_mark_eV": -0.2}, "Ti 3d": {"electrons_per_atom": 2.9, "centre_eV": -1.56, "lower_mark_eV": -5.1, "upper_mark_eV": -0.2}, "Au 5d": {"electrons_per_atom": 9.5, "centre_eV": -5.15, "lower_mark_eV": -6.1, "upper_mark_eV": -3.6}, "In 5s": {"electrons_per_atom": 1.1, "centre_eV": -6.2, "lower_mark_eV": -8.7, "upper_mark_eV": -2.8}, "In 5p": {"electrons_per_atom": 2.4, "centre_eV": -2.97, "lower_mark_eV": -6.9, "upper_mark_eV": -0.9}}, "states_at_the_fermi_level_per_eV_per_atom": 0.75, "mean_states_per_eV_per_atom_in_ranges_from_the_fermi_level": {"−1.5 to 0 eV": 0.79, "−0.3 to 0 eV": 0.83, "0 to 0.3 eV": 0.7, "0 to 1.5 eV": 0.84}, "shares_at_the_fermi_level_percent": {"Zr 4d": 41, "Ti 3d": 38, "In 5p": 6, "Au 5d": 4, "In 5s": 1, "the rest": 9}, "states_at_the_fermi_level_per_eV_per_atom_of_its_element": {"Zr 4d": 1.23, "Ti 3d": 1.15, "Au 5d": 0.13, "In 5s": 0.021, "In 5p": 0.19}}, "ground_state": {"method": "r²SCAN", "program": "our DFT code", "energy_above_hull_meV_per_atom": 99, "magnetic_order": "ferromagnetic", "kind_of_order_is_decided_in_this_method": false}, "notes_on_the_results": {"notes": ["Within 1.5 eV of the Fermi level the density of states, per eV and atom and averaged over about 0.1 eV, is highest (1.15) at the upper end of that range. Within 1.5 eV of the Fermi level it is lowest (0.43) at the lower end of that range.", "The remaining notes are on the crystal's structure and ground state.", "The magnetic order is undecided, since the lowest states are too close to rank with confidence."]}, "run_times": {"this_property": ["Our DFT code, r²SCAN single point with density of states (4 atoms, 720 k-points, 3,528-point k-mesh for the density of states, spin-polarised): 3.2 min on 4 vCPUs (Intel Xeon)."]}}